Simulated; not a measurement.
{"formula": "RuXeF7", "space_group": "P2_1/c", "property": "refractive index and optical absorption", "method": {"name": "r²SCAN+rVV10 by independent particles, moved to HSE06's gap, without excitons, local fields, phonons or spin–orbit coupling", "program": "dft", "known_error": "We have no test on magnets, and in our tests on 54 other crystals with direct gaps over 1.2 eV, it missed the refractive index measured below the gap by 3% on average."}, "notes": ["In a magnet one shift for all transitions is crude, and those within an ion's own shell, which colour many such crystals, are missing. If p, d or f levels of Xe form a band edge, spin–orbit coupling mixes them, which can brighten a weak or forbidden transition, though not one that parity forbids, and can shrink the spread between polarisations.", "Spin–orbit coupling, which is left out, may change the gap and this spectrum.", "The onsets share the error of HSE06's gap. In our one test on a magnet of a 4d or 5d metal HSE06's gap was about 2 eV wider than the measured one, and in 44 magnetic insulators of 3d metals it missed by 0.7 eV on average.", "Coordinates of k are in the reciprocal axes of the conventional cell.", "The remaining notes are on the crystal's structure and ground state.", "Without a U, the gap in r²SCAN+rVV10 of a compound with moments on an open d shell can be several times too narrow.", "The magnetic orders were compared without spin–orbit coupling, which is strong on Ru, and can change which is lowest.", "r²SCAN+rVV10 can choose the wrong magnetic order, or give one to a crystal that really has none."], "caution": "The crystal's structure or ground state is in some doubt; see the notes after the results.", "values": {"refractive_index_at_long_wavelengths": 1.73, "electronic_permittivity": 2.98, "refractive_index_at_589_nm": 1.77, "refractive_index_at_589_nm_by_polarisation": {"at 53° from a": 1.67, "at 15° from c": 1.77, "along b": 1.85}, "birefringence_at_long_wavelengths": 0.173, "birefringence_at_589_nm": 0.188, "abbe_number": 24, "onset_of_direct_absorption_at_1_per_μm_eV": 3.59, "onset_above_band_gap_eV": 0.0, "onset_of_direct_absorption_at_10_per_μm_eV": 4.58, "direct_absorption_at_589_nm_per_μm": 0, "efficiency_of_an_ideal_solar_cell_0.5_μm_thick_by_direct_absorption_percent": 0.7}, "structure": {"cell": {"a": 6.552, "b": 11.589, "c": 9.838, "beta": 127.96}, "sites": [["Ru", "4e", 0.0363, 0.0362, 0.2574], ["Xe", "4e", 0.4149, 0.7286, 0.2327], ["F", "4e", 0.0037, 0.6613, 0.3757], ["F", "4e", 0.0659, 0.5825, 0.8941], ["F", "4e", 0.1325, 0.0612, 0.9312], ["F", "4e", 0.1785, 0.1386, 0.4407], ["F", "4e", 0.3067, 0.5749, 0.3062], ["F", "4e", 0.3523, 0.5001, 0.8132], ["F", "4e", 0.4737, 0.1428, 0.8301]], "relaxed_in": "r²SCAN+rVV10", "starting_structure": "a measured one from the Crystallography Open Database"}, "ground_state": {"method": "r²SCAN+rVV10", "program": "dft", "energy_above_hull_meV_per_atom": 0, "magnetic_order": "antiferromagnetic"}, "notes_on_the_results": {"notes": ["Every transition is moved up by 1.65 eV, which makes the least direct gap 3.59 eV, as in HSE06. That is also its band gap.", "The transition across r²SCAN+rVV10's least direct gap, at the zone-boundary point k = (0.5, 0.5, 0), is forbidden or nearly so: its Kane energy 2|p|²/m is under 0.01 eV. The first transition at that point whose mean Kane energy is 1 eV or more lies 2.33 eV higher.", "Some polarisation reaches 1 per μm at 3.59 eV, and at 3.79 eV all of them do, a spread of 0.20 eV. The first polarisation lies at 5° from c and the last at 24° from c, 29° apart. In between, the strongest absorption falls back to 0.69 per μm, at 3.76 eV.", "Up to 11 eV, the mean ε₂, smoothed by 0.1 eV, has 7 peaks, of which the lowest in energy and the most prominent are 0.24 at 3.9 eV, 1.5 at 4.7 eV, 4.9 at 5.9 eV and 3.5 at 9.3 eV.", "The remaining notes are on the crystal's structure and ground state.", "Its volume ends 8% smaller and its cell's a ends 10% shorter than in the measured structure from which it began. The calculation leaves out thermal and zero-point expansion."]}, "run_times": {"this_property": ["HSE06 single point with band energies (36 atoms, 12 k-points, bands at 7 k-points, spin-polarised): 2.7 min on 32 vCPUs (Intel Xeon).", "r²SCAN+rVV10 single point with independent-particle optics (36 atoms, 72 k-points, 286 bands, k·p interpolation between the k-points, spin-polarised): 2.1 min on 16 vCPUs (AMD EPYC).", "r²SCAN+rVV10 single point with independent-particle optics (36 atoms, 72 k-points, 1 k-point for the optics, 74 empty bands, spin-polarised): 6.9 min on 16 vCPUs (Intel Xeon).", "Together these used 3.8 vCPU-hours."]}}